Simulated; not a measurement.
{"material": "amorphous Si₇₁Y₂₉ oxynitride with 39% N", "nominal_atomic_percent": {"N": 23.72, "O": 37.1, "Si": 27.82, "Y": 11.36}, "how_its_cells_were_made": "The learned potential PET-MAD-S 1.6 cooled 6 melts of about 97 atoms (starting temperature 3800 to 4100 K) at 83 to 90 K/ps, with its pressure corrected to DFT's, to 45% of their starting temperature, and then to 300 K in a few ps. VASP, in r²SCAN+rVV10 without spin, then relaxed each glass's atoms and volume at 0 K. Springs kept the hot anions from pairing. So fast a quench leaves more disorder than a real glass has, and the composition may really crystallise or unmix.", "cell": "Number 5 of 6. One cell's values scatter about the glass's.", "atoms_in_the_cell": {"N": 23, "O": 36, "Si": 27, "Y": 11}, "structure": {"method": "A learned potential's quench, last relaxed in r²SCAN+rVV10 by our DFT code.", "cubic_cell_side_angstrom": 10.731, "positions_angstrom": {"N": [[0.81, 6.76, 8.45], [6.85, 8.95, 7.1], [6.34, 0.98, 8.25], [10.14, 7.12, 3.59], [0.8, 0.34, 1.84], [3.22, 10.61, 3.4], [1.14, 1.22, 4.6], [6.54, 5.94, 7.69], [0.93, 5.01, 2.62], [0.68, 8.05, 6.08], [2.34, 7.33, 4.32], [4.62, 9.49, 8.64], [2.95, 7.66, 10.01], [3.47, 1.05, 7.44], [2.58, 4.23, 5.7], [1.25, 4.01, 8.2], [3.15, 9.52, 5.99], [1.07, 7.66, 1.33], [7.39, 6.21, 10.42], [6.81, 3.5, 9.46], [1.9, 9.41, 8.28], [1.5, 5.24, 10.7], [7.29, 7.3, 5.32]], "O": [[7.61, 4.84, 4.3], [6.8, 7.06, 2.84], [9.04, 7.19, 7.35], [5.12, 5.76, 4.76], [0.21, 1.2, 10.16], [6.76, 10.19, 1.73], [4.84, 8.81, 0.71], [8.94, 2.1, 8.53], [10.68, 3.26, 5.74], [9.25, 2.46, 3.86], [5.14, 0.58, 5.15], [9.06, 9.8, 0.98], [3.46, 6.25, 1.55], [7.69, 1.2, 10.64], [10.41, 3.09, 1.21], [5.25, 8.84, 4.54], [9.47, 6.03, 1.36], [3.8, 3.15, 3.19], [0.6, 9.51, 3.98], [5.06, 5.13, 9.94], [9.84, 10.24, 8.52], [5.2, 2.96, 6.52], [4.89, 2.69, 0.76], [1.93, 2.71, 0.74], [7.62, 9.9, 4.48], [6.12, 2.02, 2.9], [3.23, 10.61, 10.66], [5.63, 4.75, 2.21], [4.31, 2.83, 8.97], [9.77, 5.15, 9.57], [0.67, 1.37, 7.71], [0.04, 5.52, 6.19], [7.08, 9.59, 9.8], [9.64, 7.77, 10.15], [3.12, 7.1, 7.17], [9.4, 0.83, 5.76]], "Si": [[0.55, 1.71, 0.99], [2.26, 6.73, 0.57], [7.66, 10.37, 0.4], [10.59, 6.91, 7.05], [7.44, 7.23, 7.04], [3.87, 9.16, 10.19], [4.94, 1.85, 7.69], [0.72, 7.9, 4.3], [6.28, 9.91, 8.42], [2.5, 7.93, 5.87], [5.21, 3.23, 2.36], [3.33, 10.09, 7.63], [6.72, 5.29, 9.24], [9.05, 6.34, 10.5], [2.18, 7.74, 8.5], [1.1, 4.21, 6.52], [5.25, 3.51, 10.13], [0.64, 5.22, 9.21], [10.15, 1.05, 8.69], [6.65, 6.12, 4.23], [6.68, 8.89, 5.37], [4.17, 10.06, 4.71], [7.48, 1.96, 9.2], [10.34, 1.87, 4.93], [0.11, 6.52, 2.13], [1.48, 0.07, 3.34], [1.02, 4.11, 1.17]], "Y": [[4.52, 5.09, 6.74], [5.6, 6.65, 1.04], [0.38, 10.27, 6.48], [4.65, 0.18, 1.64], [3.27, 2.11, 5.07], [8.38, 8.62, 2.82], [9.7, 4.69, 4.14], [3.15, 5.35, 3.56], [2.18, 2.1, 9.11], [0.22, 9.32, 10.6], [7.32, 1.37, 4.6]]}}, "density": {"method": "The volume that VASP's r²SCAN+rVV10 gave after the learned potential's quench.", "known_error": "It was 4% from the measured density (root mean square) in 45 oxide glasses and dense films.", "g_per_cm3": 3.54}, "thermal_conductivity": {"method": "Calculated by the harmonic theory of Allen and Feldman, in r²SCAN+rVV10 without spin, by our plane-wave PAW DFT code. That relaxed the cell's atoms again at its volume, to 0.003 eV/Å, and found its force constants by perturbation theory, at 500 eV and Γ. They were interpolated to 4×4×4 wavevectors, with the long-ranged forces of the Born charges. A mode's diffusivity sums its couplings to the others by the heat flux, and we gave that sum's delta function a Gaussian's standard deviation of 1.5 meV, which is four spacings of the lower half of the modes. The modes have Bose–Einstein statistics, and the structure is frozen at every temperature. Anharmonicity, the long free paths of sound waves, any electrons' heat and a film's interfaces are left out.", "known_error": "It usually reads low, and it failed its check on films. For about 55 bulk oxide glasses at room temperature, it gave a median 0.8 of the measured value, and 0.65 to 1.1 for eight in ten. About a quarter of those were measured as diffusivities, which we multiplied by our own heat capacities. For 19 oxide and nitride films the median was 0.8 too, but that range was 0.5 to 1.6, and it predicted the changes between one laboratory's films no better than assuming none. In–Zn and In–Ga–Zn oxides read 0.45 to 0.75, and no oxide of Hf or Zr could be checked. Other temperatures are nearly unchecked, and the cold values can be much lower still, as Si₃N₄'s was at 100 K.", "at_300_k_w_per_m_k": 0.806, "along_x_y_and_z_at_300_k_w_per_m_k": [0.727, 0.876, 0.815], "by_temperature_w_per_m_k": {"100 K": 0.377, "150 K": 0.538, "200 K": 0.654, "250 K": 0.74, "300 K": 0.806, "400 K": 0.895, "500 K": 0.949, "600 K": 0.984}}, "dielectric_response": {"method": "Perturbation theory in r²SCAN+rVV10 by our DFT code, on a shifted 2×2×2 mesh, with the ions' part from the harmonic modes at Γ. One soft mode can dominate that part in a cell.", "known_error": "These weren't themselves checked against measurements. In 356 oxide cells both constants were a median 2% above those of a method in VASP, whose static constant erred by about 25% against measured oxides. That one was 1.6 to 1.8 times too high for five of nine films with much La or Zr, and only 0.4 to 0.6 of the four highest measured constants, those of Nb₂O₅, SrTa₂O₆, LaLuO₃ and a bismuth borate.", "electronic_dielectric_constant": 3.41, "static_dielectric_constant": 9.86, "mean_born_charges_e": {"N": -2.35, "O": -2.0, "Si": 3.14, "Y": 3.73}}, "run_times": ["r²SCAN+rVV10 relaxation, perturbation theory with a field and Allen–Feldman sums in our DFT code (97 atoms): 362 s on 16 vCPUs (AMD EPYC)."]}